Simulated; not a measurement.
{"series": "Core levels of the products of the adsorption of SiH2I2 on the metals, nitrides and oxides that meet in selective deposition", "what_changes": "the surface", "about": "These values are gathered from the members' own records, and the series may have further members that aren't given here. A pair of members is compared in the methods that have both. The methods disagree on it if two put it in opposite orders, each by more than any stated margin, and it's otherwise too close to tell if one is within that margin. Signs are counted likewise. A percentage is null where the mean size is within the margin. Agreement between methods doesn't show that they're right.", "quantities": [{"quantity": "Si 2p3/2 binding energy from the Fermi level, in eV", "methods_and_checks": ["Plane-wave PAW DFT in VASP 6.6.1, as the difference of total energies with and without a core hole, corrected on a surface for the hole's periodic images. Each functional takes the same structure, which r²SCAN+rVV10 in our DFT code relaxed, mostly from a learned potential's proposal. Each element's binding energies are tied to one measured line, so the functionals' agreement on their size shows little, and it's their changes between members that test them. The runs have a frozen core, and on our test molecules r²SCAN's 2p shifts of Al, Si, P and S were on average 6 to 7% larger than all-electron PySCF's, by up to 0.6 eV, and some metals' were off by as large a share or more. A small shift whose initial- and final-state parts nearly cancel can be off by a larger one. A member with unlike atoms of an element gives the sort that its note names. Unless the quantity names an element, that atom can be of another element from one member to the next, as the one that binds comes first. Outside metals each face has its own zero, its vacuum level, so a change of binding energy between faces includes that of their potentials, and spectra wouldn't show it as it stands. Members can differ in their site and coverage, and their own records have the known errors."], "members": [{"member": "bare Cu(111)", "note": "2p3/2 of Si in H2ISi, bonded to 2 H and I, and to 3 Cu of the surface; its sort is unchecked against measurements", "r²SCAN": 99.89, "RPBE": 99.93, "PBEsol": 99.98}, {"member": "bare Co(0001)", "note": "2p3/2 of Si in SiH, bonded to H, and to 3 Co of the surface; its sort is unchecked against measurements", "r²SCAN": 98.85, "RPBE": 99.0, "PBEsol": 99.14}, {"member": "bare Ru(0001)", "note": "2p3/2 of Si, bonded to 3 Ru of the surface; its sort is unchecked against measurements", "r²SCAN": 98.42, "RPBE": 98.54, "PBEsol": 98.71}, {"member": "Ru(0001), with a quarter layer of O in hcp hollows (2×2)", "note": "2p3/2 of Si in HISi, bonded to H and I, and to O and Ru of the surface; its sort is unchecked against measurements", "r²SCAN": 100.03, "RPBE": 100.05, "PBEsol": 100.09}, {"member": "bare Mo(110)", "note": "2p3/2 of Si, bonded to 4 Mo of the surface; its sort is unchecked against measurements", "r²SCAN": 98.12, "RPBE": 98.26, "PBEsol": 98.46}, {"member": "Mo(110), with half a layer of O in threefold hollows (2×1)", "note": "2p3/2 of Si in SiH2, bonded to 2 H, and to 2 O of the surface; its sort is unchecked against measurements", "r²SCAN": 101.89, "RPBE": 101.79, "PBEsol": 101.73}, {"member": "bare W(110)", "note": "2p3/2 of Si in SiH2, bonded to 2 H, and to 4 W of the surface; its sort is unchecked against measurements", "r²SCAN": 99.41, "RPBE": 99.48, "PBEsol": 99.57}], "agreement": {"margin": 0.1, "all methods": {"on_each_member's_sign": {"agree": 7, "disagree": 0}, "on_each_pair's_order": {"agree": 21, "disagree": 0}}, "RPBE against r²SCAN": {"on_each_member's_sign": {"agree": 7, "disagree": 0}, "on_each_pair's_order": {"agree": 21, "disagree": 0}, "mean_difference": 0.0629, "mean_absolute_difference_as_percent_of_the_mean_size": 0.1, "mean_absolute_difference_in_changes_between_members_as_percent_of_their_mean_size": 6.9}, "PBEsol against r²SCAN": {"on_each_member's_sign": {"agree": 7, "disagree": 0}, "on_each_pair's_order": {"agree": 21, "disagree": 0}, "mean_difference": 0.153, "mean_absolute_difference_as_percent_of_the_mean_size": 0.2, "mean_absolute_difference_in_changes_between_members_as_percent_of_their_mean_size": 13.9}}}, {"quantity": "shift from free SiH2I2's Si bonded to 2 H and 2 I, in eV", "methods_and_checks": ["Plane-wave PAW DFT in VASP 6.6.1, as the difference of total energies with and without a core hole, corrected on a surface for the hole's periodic images. Each functional takes the same structure, which r²SCAN+rVV10 in our DFT code relaxed, mostly from a learned potential's proposal. Each element's binding energies are tied to one measured line, so the functionals' agreement on their size shows little, and it's their changes between members that test them. The runs have a frozen core, and on our test molecules r²SCAN's 2p shifts of Al, Si, P and S were on average 6 to 7% larger than all-electron PySCF's, by up to 0.6 eV, and some metals' were off by as large a share or more. A small shift whose initial- and final-state parts nearly cancel can be off by a larger one. A member with unlike atoms of an element gives the sort that its note names. Unless the quantity names an element, that atom can be of another element from one member to the next, as the one that binds comes first. Outside metals each face has its own zero, its vacuum level, so a change of binding energy between faces includes that of their potentials, and spectra wouldn't show it as it stands. Members can differ in their site and coverage, and their own records have the known errors."], "members": [{"member": "bare Cu(111)", "note": "2p3/2 of Si in H2ISi, bonded to 2 H and I, and to 3 Cu of the surface; counted from free SiH2I2's Si bonded to 2 H and 2 I; its sort is unchecked against measurements", "r²SCAN": -3.28, "RPBE": -3.3, "PBEsol": -3.06}, {"member": "bare Co(0001)", "note": "2p3/2 of Si in SiH, bonded to H, and to 3 Co of the surface; counted from free SiH2I2's Si bonded to 2 H and 2 I; its sort is unchecked against measurements", "r²SCAN": -4.16, "RPBE": -4.06, "PBEsol": -3.72}, {"member": "bare Ru(0001)", "note": "2p3/2 of Si, bonded to 3 Ru of the surface; counted from free SiH2I2's Si bonded to 2 H and 2 I; its sort is unchecked against measurements", "r²SCAN": -4.55, "RPBE": -4.44, "PBEsol": -4.08}, {"member": "Ru(0001), with a quarter layer of O in hcp hollows (2×2)", "note": "2p3/2 of Si in HISi, bonded to H and I, and to O and Ru of the surface; counted from free SiH2I2's Si bonded to 2 H and 2 I; its sort is unchecked against measurements", "r²SCAN": -2.79, "RPBE": -2.77, "PBEsol": -2.57}, {"member": "bare Mo(110)", "note": "2p3/2 of Si, bonded to 4 Mo of the surface; counted from free SiH2I2's Si bonded to 2 H and 2 I; its sort is unchecked against measurements", "r²SCAN": -5.28, "RPBE": -5.14, "PBEsol": -4.77}, {"member": "Mo(110), with half a layer of O in threefold hollows (2×1)", "note": "2p3/2 of Si in SiH2, bonded to 2 H, and to 2 O of the surface; counted from free SiH2I2's Si bonded to 2 H and 2 I; its sort is unchecked against measurements", "r²SCAN": -1.04, "RPBE": -1.15, "PBEsol": -1.08}, {"member": "bare W(110)", "note": "2p3/2 of Si in SiH2, bonded to 2 H, and to 4 W of the surface; counted from free SiH2I2's Si bonded to 2 H and 2 I; its sort is unchecked against measurements", "r²SCAN": -3.7, "RPBE": -3.68, "PBEsol": -3.48}], "agreement": {"margin": 0.1, "all methods": {"on_each_member's_sign": {"agree": 7, "disagree": 0}, "on_each_pair's_order": {"agree": 21, "disagree": 0}}, "RPBE against r²SCAN": {"on_each_member's_sign": {"agree": 7, "disagree": 0}, "on_each_pair's_order": {"agree": 21, "disagree": 0}, "mean_difference": 0.0371, "mean_absolute_difference_as_percent_of_the_mean_size": 2.1, "mean_absolute_difference_in_changes_between_members_as_percent_of_their_mean_size": 6.4}, "PBEsol against r²SCAN": {"on_each_member's_sign": {"agree": 7, "disagree": 0}, "on_each_pair's_order": {"agree": 21, "disagree": 0}, "mean_difference": 0.291, "mean_absolute_difference_as_percent_of_the_mean_size": 8.5, "mean_absolute_difference_in_changes_between_members_as_percent_of_their_mean_size": 13.8}}}, {"quantity": "I 3d5/2 binding energy from the Fermi level, in eV", "methods_and_checks": ["Plane-wave PAW DFT in VASP 6.6.1, as the difference of total energies with and without a core hole, corrected on a surface for the hole's periodic images. Each functional takes the same structure, which r²SCAN+rVV10 in our DFT code relaxed, mostly from a learned potential's proposal. Each element's binding energies are tied to one measured line, so the functionals' agreement on their size shows little, and it's their changes between members that test them. The runs have a frozen core, and on our test molecules r²SCAN's 2p shifts of Al, Si, P and S were on average 6 to 7% larger than all-electron PySCF's, by up to 0.6 eV, and some metals' were off by as large a share or more. A small shift whose initial- and final-state parts nearly cancel can be off by a larger one. A member with unlike atoms of an element gives the sort that its note names. Unless the quantity names an element, that atom can be of another element from one member to the next, as the one that binds comes first. Outside metals each face has its own zero, its vacuum level, so a change of binding energy between faces includes that of their potentials, and spectra wouldn't show it as it stands. Members can differ in their site and coverage, and their own records have the known errors."], "members": [{"member": "bare Cu(111)", "note": "3d5/2 of I, bonded to 3 Cu of the surface; its sort is unchecked against measurements", "r²SCAN": 619.39, "RPBE": 619.46, "PBEsol": 619.45}, {"member": "bare Co(0001)", "note": "3d5/2 of I, bonded to 3 Co of the surface; its sort is unchecked against measurements", "r²SCAN": 619.54, "RPBE": 619.57, "PBEsol": 619.55}, {"member": "bare Ru(0001)", "note": "3d5/2 of I, bonded to 3 Ru of the surface; its sort is unchecked against measurements", "r²SCAN": 619.89, "RPBE": 619.96, "PBEsol": 619.95}, {"member": "Ru(0001), with a quarter layer of O in hcp hollows (2×2)", "note": "3d5/2 of I, bonded to 3 Ru of the surface; its sort is unchecked against measurements", "r²SCAN": 619.67, "RPBE": 619.76, "PBEsol": 619.78}, {"member": "bare Mo(110)", "note": "3d5/2 of I, bonded to 3 Mo of the surface; its sort is unchecked against measurements", "r²SCAN": 620.19, "RPBE": 620.24, "PBEsol": 620.23}, {"member": "Mo(110), with half a layer of O in threefold hollows (2×1)", "note": "3d5/2 of I, bonded to 3 Mo of the surface; its sort is unchecked against measurements", "r²SCAN": 619.57, "RPBE": 619.67, "PBEsol": 619.68}, {"member": "bare W(110)", "note": "3d5/2 of I, bonded to 3 W of the surface; its sort is unchecked against measurements", "r²SCAN": 620.34, "RPBE": 620.38, "PBEsol": 620.37}], "agreement": {"margin": 0.1, "all methods": {"on_each_member's_sign": {"agree": 7, "disagree": 0}, "on_each_pair's_order": {"agree": 18, "disagree": 0, "too_close_to_tell": 3}}, "RPBE against r²SCAN": {"on_each_member's_sign": {"agree": 7, "disagree": 0}, "on_each_pair's_order": {"agree": 19, "disagree": 0, "too_close_to_tell": 2}, "mean_difference": 0.0643, "mean_absolute_difference_as_percent_of_the_mean_size": 0.0, "mean_absolute_difference_in_changes_between_members_as_percent_of_their_mean_size": 7.4}, "PBEsol against r²SCAN": {"on_each_member's_sign": {"agree": 7, "disagree": 0}, "on_each_pair's_order": {"agree": 18, "disagree": 0, "too_close_to_tell": 3}, "mean_difference": 0.06, "mean_absolute_difference_as_percent_of_the_mean_size": 0.0, "mean_absolute_difference_in_changes_between_members_as_percent_of_their_mean_size": 10.7}}}, {"quantity": "shift from free SiH2I2's I bonded to Si, in eV", "methods_and_checks": ["Plane-wave PAW DFT in VASP 6.6.1, as the difference of total energies with and without a core hole, corrected on a surface for the hole's periodic images. Each functional takes the same structure, which r²SCAN+rVV10 in our DFT code relaxed, mostly from a learned potential's proposal. Each element's binding energies are tied to one measured line, so the functionals' agreement on their size shows little, and it's their changes between members that test them. The runs have a frozen core, and on our test molecules r²SCAN's 2p shifts of Al, Si, P and S were on average 6 to 7% larger than all-electron PySCF's, by up to 0.6 eV, and some metals' were off by as large a share or more. A small shift whose initial- and final-state parts nearly cancel can be off by a larger one. A member with unlike atoms of an element gives the sort that its note names. Unless the quantity names an element, that atom can be of another element from one member to the next, as the one that binds comes first. Outside metals each face has its own zero, its vacuum level, so a change of binding energy between faces includes that of their potentials, and spectra wouldn't show it as it stands. Members can differ in their site and coverage, and their own records have the known errors."], "members": [{"member": "bare Cu(111)", "note": "3d5/2 of I, bonded to 3 Cu of the surface; counted from free SiH2I2's I bonded to Si; its sort is unchecked against measurements", "r²SCAN": -2.4, "RPBE": -2.52, "PBEsol": -2.28}, {"member": "bare Co(0001)", "note": "3d5/2 of I, bonded to 3 Co of the surface; counted from free SiH2I2's I bonded to Si; its sort is unchecked against measurements", "r²SCAN": -2.09, "RPBE": -2.24, "PBEsol": -1.99}, {"member": "bare Ru(0001)", "note": "3d5/2 of I, bonded to 3 Ru of the surface; counted from free SiH2I2's I bonded to Si; its sort is unchecked against measurements", "r²SCAN": -1.7, "RPBE": -1.77, "PBEsol": -1.52}, {"member": "Ru(0001), with a quarter layer of O in hcp hollows (2×2)", "note": "3d5/2 of I, bonded to 3 Ru of the surface; counted from free SiH2I2's I bonded to Si; its sort is unchecked against measurements", "r²SCAN": -1.76, "RPBE": -1.81, "PBEsol": -1.56}, {"member": "bare Mo(110)", "note": "3d5/2 of I, bonded to 3 Mo of the surface; counted from free SiH2I2's I bonded to Si; its sort is unchecked against measurements", "r²SCAN": -1.81, "RPBE": -1.91, "PBEsol": -1.68}, {"member": "Mo(110), with half a layer of O in threefold hollows (2×1)", "note": "3d5/2 of I, bonded to 3 Mo of the surface; counted from free SiH2I2's I bonded to Si; its sort is unchecked against measurements", "r²SCAN": -1.97, "RPBE": -2.02, "PBEsol": -1.81}, {"member": "bare W(110)", "note": "3d5/2 of I, bonded to 3 W of the surface; counted from free SiH2I2's I bonded to Si; its sort is unchecked against measurements", "r²SCAN": -1.38, "RPBE": -1.52, "PBEsol": -1.36}], "agreement": {"margin": 0.1, "all methods": {"on_each_member's_sign": {"agree": 7, "disagree": 0}, "on_each_pair's_order": {"agree": 19, "disagree": 0, "too_close_to_tell": 2}}, "RPBE against r²SCAN": {"on_each_member's_sign": {"agree": 7, "disagree": 0}, "on_each_pair's_order": {"agree": 19, "disagree": 0, "too_close_to_tell": 2}, "mean_difference": -0.0971, "mean_absolute_difference_as_percent_of_the_mean_size": 5.2, "mean_absolute_difference_in_changes_between_members_as_percent_of_their_mean_size": 13.1}, "PBEsol against r²SCAN": {"on_each_member's_sign": {"agree": 7, "disagree": 0}, "on_each_pair's_order": {"agree": 19, "disagree": 0, "too_close_to_tell": 2}, "mean_difference": 0.13, "mean_absolute_difference_as_percent_of_the_mean_size": 6.9, "mean_absolute_difference_in_changes_between_members_as_percent_of_their_mean_size": 18.3}}}, {"quantity": "shift from the substrate's own line, of a surface atom that the species has changed, in eV", "methods_and_checks": ["Plane-wave PAW DFT in VASP 6.6.1, as the difference of total energies with and without a core hole, corrected on a surface for the hole's periodic images. Each functional takes the same structure, which r²SCAN+rVV10 in our DFT code relaxed, mostly from a learned potential's proposal. Each element's binding energies are tied to one measured line, so the functionals' agreement on their size shows little, and it's their changes between members that test them. The runs have a frozen core, and on our test molecules r²SCAN's 2p shifts of Al, Si, P and S were on average 6 to 7% larger than all-electron PySCF's, by up to 0.6 eV, and some metals' were off by as large a share or more. A small shift whose initial- and final-state parts nearly cancel can be off by a larger one. A member with unlike atoms of an element gives the sort that its note names. Unless the quantity names an element, that atom can be of another element from one member to the next, as the one that binds comes first. Outside metals each face has its own zero, its vacuum level, so a change of binding energy between faces includes that of their potentials, and spectra wouldn't show it as it stands. Members can differ in their site and coverage, and their own records have the known errors."], "members": [{"member": "bare Cu(111)", "note": "2p3/2 of surface Cu bonded to 9 Cu, and to Si of the species; its sort is unchecked against measurements", "r²SCAN": 0.01, "RPBE": 0.0, "PBEsol": 0.0}, {"member": "bare Co(0001)", "note": "2p3/2 of surface Co bonded to 9 Co, and to Si of the species; its own record has a doubt; its sort is unchecked against measurements", "r²SCAN": -0.09, "RPBE": -0.13, "PBEsol": -0.15}, {"member": "bare Ru(0001)", "note": "3d5/2 of surface Ru bonded to H and 9 Ru, and to Si of the species; its sort is unchecked against measurements", "r²SCAN": -0.3, "RPBE": -0.3, "PBEsol": -0.32}, {"member": "Ru(0001), with a quarter layer of O in hcp hollows (2×2)", "note": "3d5/2 of surface Ru bonded to H and 9 Ru, and to Si of the species; its sort is unchecked against measurements", "r²SCAN": -0.28, "RPBE": -0.27, "PBEsol": -0.29}, {"member": "bare Mo(110)", "note": "3d5/2 of surface Mo bonded to H and 10 Mo, and to Si of the species; its sort is unchecked against measurements", "r²SCAN": -0.12, "RPBE": -0.14, "PBEsol": -0.15}, {"member": "Mo(110), with half a layer of O in threefold hollows (2×1)", "note": "3d5/2 of surface Mo bonded to O and 10 Mo, and to I of the species; its sort is unchecked against measurements", "r²SCAN": 0.19, "RPBE": 0.14, "PBEsol": 0.14}, {"member": "bare W(110)", "note": "4f7/2 of surface W bonded to H and 10 W, and to Si of the species; its sort is unchecked against measurements", "r²SCAN": -0.31, "RPBE": -0.29, "PBEsol": -0.3}], "agreement": {"margin": 0.1, "all methods": {"on_each_member's_sign": {"agree": 5, "disagree": 0, "too_close_to_tell": 2}, "on_each_pair's_order": {"agree": 16, "disagree": 0, "too_close_to_tell": 5}}, "RPBE against r²SCAN": {"on_each_member's_sign": {"agree": 5, "disagree": 0, "too_close_to_tell": 2}, "on_each_pair's_order": {"agree": 16, "disagree": 0, "too_close_to_tell": 5}, "mean_difference": -0.0129, "mean_absolute_difference_as_percent_of_the_mean_size": 11.5, "mean_absolute_difference_in_changes_between_members_as_percent_of_their_mean_size": 14.3}, "PBEsol against r²SCAN": {"on_each_member's_sign": {"agree": 5, "disagree": 0, "too_close_to_tell": 2}, "on_each_pair's_order": {"agree": 16, "disagree": 0, "too_close_to_tell": 5}, "mean_difference": -0.0243, "mean_absolute_difference_as_percent_of_the_mean_size": 14.6, "mean_absolute_difference_in_changes_between_members_as_percent_of_their_mean_size": 13.4}}}]}